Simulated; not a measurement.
{"formula": "CuGeO3", "space_group": "Pmma", "property": "the electronic and static permittivities, Born charges and optical vibrations at Γ", "method": {"name": "the dielectric response, starting from the crystal as relaxed in r²SCAN0", "program": "our DFT code", "run_in": "r²SCAN+rVV10, with HSE06's ε∞", "as_run": ["A magnet's response isn't set up here in r²SCAN0, so the crystal was relaxed again in r²SCAN+rVV10. Its cell is then 2.3% smaller, and its gap on the k-mesh is 1.66 eV."], "in_general": "Perturbation theory gives the electronic permittivity and, except in most magnets, the Born charges. Where it can't take the ground state's functional, another stands in. Harmonic vibrations give the ions' part. Against measurements, r²SCAN's electronic permittivity was typically 5% off (HSE06's 2%), at worst 31% high or 66% low, and the top frequency 3%. Across 120 crystals, r²SCAN's static permittivity was typically 4% off below 20, and 21% above. Our DFT code gives the electrons' response and force constants. A repeat uses VASP. Our own scripts take slopes where runs give only forces or Berry phases, impose symmetry and sum rules, find the modes, and apply Gonze and Lee's formulas."}, "values": {"electronic_permittivity": "3.5 (in HSE06, on the structure from r²SCAN+rVV10)", "static_permittivity": 6.8, "refractive_index": "1.87 (in HSE06, on the structure from r²SCAN+rVV10)", "birefringence": "0.149 (in HSE06, on the structure from r²SCAN+rVV10)", "lowest_optical_vibration_at_Γ_in_cm⁻¹": "58 (in r²SCAN+rVV10)", "highest_vibration_at_Γ_without_the_longitudinal_shift_in_cm⁻¹": "853 (in r²SCAN+rVV10)", "highest_vibration_at_Γ_with_the_longitudinal_shift_in_cm⁻¹": 857}, "structure": {"cell": {"a": 8.524, "b": 2.929, "c": 4.791}, "sites": [["Cu", "2a", 0, 0, 0], ["Ge", "2f", 0.25, 0.5, 0.4216], ["O", "2e", 0.25, 0, 0.6263], ["O", "4j", 0.0848, 0.5, 0.2133]], "relaxed_in": "r²SCAN0", "starting_structure": "a measured one from the Crystallography Open Database"}, "notes_on_the_results": {"notes": ["A magnet's response isn't set up here in r²SCAN0, so the crystal was relaxed again in r²SCAN+rVV10. Its cell is then 2.3% smaller, and its gap on the k-mesh is 1.66 eV.", "Our DFT code calculated the vibrations at Γ and the Born charges in r²SCAN+rVV10, from the forces and the Berry phases with atoms moved, for the relaxed crystal, in its magnetic order. Perturbation theory here doesn't take that functional with spin, so the electronic permittivity is HSE06's, on the same structure. The field's k-mesh was a little too coarse. So the response is corrected by half of the change that PBEsol+U shows from that mesh to a converged one, since HSE06's electronic permittivity changed by about that share in our tests. Uncorrected, its mean is 3.49. In our tests HSE06's electronic permittivity was 5% below the measured one in MnO, and 7 to 25% below PBEsol+U's in four oxides.", "Electronic permittivity ε∞, with the ions held: 3.31 along a, 3.87 along b and 3.32 along c, with a mean of 3.50. Well below the gap and above the vibrations, the mean gives a refractive index of 1.870, and the birefringence is 0.149. Light that passes straight through the layers has indices of 1.818 and 1.967, which differ by 0.149.", "Born charges in e, as means over directions: Cu +1.87 (principal values +1.27, +1.92 and +2.42), Ge +3.41 (principal values +2.93, +3.58 and +3.73), O1 −1.90 (principal values −2.60, −1.68 and −1.43), O2 −1.69 (principal values −2.28, −1.70 and −1.10).", "Static permittivity, with the ions free and the cell held: 7.74 along a, 6.70 along b and 6.08 along c, with a mean of 6.84. For a field straight across the layers it is 6.08. Of the 3.34 that the ions add to the mean, 0.65 comes from the vibration at 200 cm⁻¹ (kinetic energy 53% O and 43% Cu), 0.62 from that at 532 cm⁻¹ (73% O and 25% Cu) and 0.48 from that at 318 cm⁻¹ (58% O and 41% Cu). The polar vibrations' mean frequency, weighted by what each adds and taken over inverse squares, is 305 cm⁻¹. That leaves out those under 161 cm⁻¹, which together add only 0.10.", "Optical vibrations at Γ, without the longitudinal shift, run from 58 to 853 cm⁻¹, and number 27. The lowest one's kinetic energy is 62% Cu and 29% O, and the highest one's 86% O and 14% Ge. With the field that a long polar wave brings, the highest frequency in any direction is 857 cm⁻¹.", "For comparison, the crystal was relaxed again and calculated wholly in PBEsol, with a U of 7 eV on Cu, without dispersion forces. Its volume there is 3.2% larger. That gives a mean electronic permittivity of 4.12 and a static one of 7.68, with the lowest vibration at 33 cm⁻¹."], "on_the_method": {"caveats": ["Our DFT code calculated the vibrations at Γ and the Born charges in r²SCAN+rVV10, from the forces and the Berry phases with atoms moved, for the relaxed crystal, in its magnetic order. Perturbation theory here doesn't take that functional with spin, so the electronic permittivity is HSE06's, on the same structure. The field's k-mesh was a little too coarse. So the response is corrected by half of the change that PBEsol+U shows from that mesh to a converged one, since HSE06's electronic permittivity changed by about that share in our tests. Uncorrected, its mean is 3.49. In our tests HSE06's electronic permittivity was 5% below the measured one in MnO, and 7 to 25% below PBEsol+U's in four oxides."]}}, "run_times": {"this_calculation": ["Our DFT code, r²SCAN+rVV10 single point (20 atoms, 36 k-points, spin-polarised): 27 s on 4 vCPUs (AMD EPYC).", "Our DFT code, r²SCAN+rVV10 relaxation, 2 runs (20 atoms, spin-polarised): 18 s (180 k-points, 2 steps) and 59 s (36 k-points, 12 steps) on 16 vCPUs (AMD EPYC).", "Our DFT code, r²SCAN+rVV10 single point with band energies, 3 runs (20 atoms, 180 k-points, spin-polarised): from 14 s (bands at 20 k-points) to 24 s (bands at 71 k-points) on 16 vCPUs (AMD EPYC), summing to 59 s.", "Our DFT code, r²SCAN+rVV10 finite-difference Γ-point phonons with their ground state (20 atoms, 72 k-points, spin-polarised): 18 min on 16 vCPUs (AMD EPYC).", "Our DFT code, r²SCAN+rVV10 single point with Berry-phase polarisation, 13 runs (20 atoms, 120 k-points, spin-polarised): 62 s to 2.4 min each on 16 vCPUs, summing to 20 min.", "Our DFT code, HSE06 single point (20 atoms, 24 k-points, spin-polarised): 69 s on 16 vCPUs (AMD EPYC).", "Our DFT code, HSE06 DFPT permittivity and Born charges with their ground state (20 atoms, 24 k-points, spin-polarised): 14 min on 32 vCPUs (AMD EPYC).", "Our DFT code, PBEsol+U single point, 6 runs (20 atoms, spin-polarised): from 4 s (24 k-points, light settings) to 35 s (180 k-points) on 4 vCPUs (AMD EPYC), summing to 85 s.", "Our DFT code, PBEsol+U search for the lowest filling of the orbitals, 3 runs (20 atoms, 12 k-points, spin-polarised, light settings): 4 to 6 s each on 4 vCPUs (AMD EPYC), summing to 14 s.", "Our DFT code, PBEsol+U single point with band energies, 6 runs (20 atoms, 180 k-points, spin-polarised): from 9 s (bands at 6 k-points) to 30 s (bands at 69 k-points) on 16 vCPUs, summing to 2.1 min.", "Our DFT code, PBEsol+U DFPT permittivity and Born charges with their ground state, 2 runs (20 atoms, spin-polarised): 65 s (24 k-points) and 3.7 min (72 k-points, 288-point k-mesh for the field's response in a reduced basis) on 16 vCPUs (AMD EPYC).", "Our DFT code, PBEsol+U relaxation, 2 runs (20 atoms, spin-polarised): 19 s (180 k-points, 2 steps) and 59 s (54 k-points, 11 steps) on 16 vCPUs (AMD EPYC).", "Our DFT code, PBEsol+U DFPT Γ-point phonons, permittivity and Born charges with their ground state (20 atoms, 72 k-points, 288-point k-mesh for the field's response in a reduced basis, spin-polarised): 12 min on 16 vCPUs (AMD EPYC).", "Together these used 24 vCPU-hours."]}}